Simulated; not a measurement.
{"formula": "Ca2Ni3Sn", "space_group": "R-3m", "property": "Mössbauer parameters", "of": {"nucleus": "119Sn"}, "method": {"name": "r²SCAN", "program": "dft", "known_error": "In our tests its isomer shifts missed 27 measured ones by 0.12 mm/s on average, and its splittings were typically a quarter off, and too large for tin(II)."}, "notes": ["The parameters are for atoms at rest. Velocities are for the γ ray of 23.87 keV. The splitting has the sign of eQVzz, for the excited level's tabulated quadrupole moment Q of −132 mb (Stone, IAEA, INDC(NDS)-0833, 2021).", "The isomer shift is against CaSnO₃ or SnO₂, from the density at the nucleus by a straight line that is fitted to the measured shifts of 27 sites. How well it ranks similar crystals hasn't been tested.", "Spin–orbit coupling is left out, which can move the gradients at and beside Sn. In our tests it moved some heavy elements' by next to nothing, and Bi's in Bi₂Se₃ by over half."], "values": {"sites": {"Sn": {"isomer_shift_mm_per_s": 1.59, "quadrupole_splitting_mm_per_s": -0.05, "Vzz_1e21_V_per_m2": 0.62, "asymmetry": 0, "Vzz_axis": "along c"}}}, "structure": {"cell": {"a": 5.401, "c": 12.542}, "sites": [["Ca", "6c", 0, 0, 0.3766], ["Ni", "9d", 0.5, 0, 0.5], ["Sn", "3a", 0, 0, 0]], "relaxed_in": "r²SCAN", "starting_structure": "a calculated one from the Alexandria database"}, "ground_state": {"method": "r²SCAN", "program": "dft", "energy_above_hull_meV_per_atom": 136, "magnetic_order": "none"}, "notes_on_the_results": {"notes": ["By Löwdin's projections, Sn's valence shell holds 1.38 s and 3.34 p electrons, of which the p orbital along the axis of Vzz holds 1.08 electrons, and the two across it 1.13 each on average. These counts move charge from anions to cations, so they compare only between sites with like neighbours, and to about 0.03 electron. In our tests an imbalance of under 0.2 electron followed the gradient poorly. In a few test crystals an s electron was worth about +3.6 mm/s of shift, and a p electron −0.4."]}, "run_times": {"this_property": ["r²SCAN single point with electric field gradients (6 atoms, 16×16×16 k-mesh): 17 s on 16 vCPUs (AMD EPYC).", "r²SCAN single point with electric field gradients (6 atoms, 12×12×12 k-mesh): 27 s on 4 vCPUs (AMD EPYC).", "r²SCAN single point (6 atoms, 1,024 k-points): 21 s on 4 vCPUs (AMD EPYC).", "Together these used 7.7 vCPU-minutes."]}}